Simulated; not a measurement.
{"formula": "RbY2Cu3S5", "space_group": "Cmcm", "property": "relaxed structure and formation energy", "method": {"name": "r²SCAN", "program": "dft", "known_error": "On compounds other than oxides and halides in our tests, it missed measured formation enthalpies by 0.06 eV per atom and volumes by 1.6% on average. Its competing phases and elements may have used any of our builds. Put on one zero, their energies agreed within 0.13 meV per atom in nine of ten, but about one magnetic run in fifty ended in another state."}, "notes": ["A learned potential took the relaxation's first steps, and DFT finished it. No distortion of lower symmetry was looked for, except any that an order of spins or orbitals brings, so the crystal may be unstable against one.", "The hull is built from a list of measured and predicted phases of these elements, in the same method. Most of those were relaxed by a learned potential and then loosely by DFT, which in a few left the potential's cell as it was.", "In our tests the cohesive energies of 22 transition metals missed by 0.4 eV per atom on average, and a compound carries its elements' errors in proportion.", "A label such as Cu1 counts that element's sites, in the structure's order.", "The formation energy is relative to bcc Rb, hcp Y (ferromagnetic in r²SCAN, unlike the real metal; the moments lower that metal by about 40 meV per Y atom), fcc Cu and orthorhombic S₈.", "Our list of phases has no other structure of this formula, so none was compared.", "r²SCAN puts Cu's and Ag's filled d levels too high, so such a compound's gap is typically 0.6 to 1.1 eV too narrow, and can close."], "structure": {"cell": {"a": 3.94, "b": 13.875, "c": 16.548}, "sites": [["Rb", "4c", 0, 0.0655, 0.25], ["Y", "8f", 0, 0.1928, 0.5931], ["Cu", "4c", 0, 0.3455, 0.25], ["Cu", "8f", 0, 0.418, 0.537], ["S", "4c", 0, 0.7632, 0.25], ["S", "8f", 0, 0.1659, 0.0687], ["S", "8f", 0, 0.4386, 0.1136]], "relaxed_in": "r²SCAN", "before_relaxation": {"source": "a guess, made by putting other elements into another crystal's structure, and relaxing or resizing it with learned potentials", "space_group": "Cmcm", "cell": {"a": 3.951, "b": 13.954, "c": 16.542}, "sites": [["Rb", "4c", 0, 0.0663, 0.25], ["Y", "8f", 0, 0.1919, 0.5927], ["Cu", "4c", 0, 0.3472, 0.25], ["Cu", "8f", 0, 0.4183, 0.5374], ["S", "4c", 0, 0.7654, 0.25], ["S", "8f", 0, 0.1666, 0.0693], ["S", "8f", 0, 0.4386, 0.1135]]}}, "values": {"formation_energy_eV_per_atom": -1.452, "energy_above_hull_meV_per_atom": 6, "cohesive_energy_eV_per_atom": 4.67, "band_gap_eV": 1.72, "gap_is_direct": false, "least_direct_gap_eV": 1.75, "density_g_per_cm3": 4.51, "volume_Å3_per_atom": 20.56, "magnetic_order": "none", "dimensions_of_bonding": 3, "is_polar": false, "nearest_neighbours_Å": {"Cu–S": 2.28, "Y–S": 2.67, "Rb–S": 3.31}, "neighbours": {"Rb": "8 S (2 at 3.31, 2 at 3.38 and 4 at 3.47 Å)", "Y": "6 S at 2.67 to 2.81 Å and 5 Cu (1 at 3.26 and 4 at 3.30 Å) [YS₆ octahedron, angles 87 to 93°]", "Cu1": "4 S (2 at 2.28 and 2 at 2.60 Å, the nearest two 120° apart) and 4 Y at 3.30 Å [CuS₄ tetrahedron, uneven bonds, angles 104 to 120°]", "Cu2": "4 S (2 at 2.35, 1 at 2.36 and 1 at 2.51 Å), 1 Cu at 2.58 Å and 3 Y (1 at 3.26 and 2 at 3.30 Å) [CuS₄ tetrahedron, angles 106 to 116°]", "S1": "2 Cu at 2.28 Å (120° apart), 2 Y at 2.67 Å and 2 Rb at 3.38 Å", "S2": "2 Cu at 2.35 Å (114° apart), 3 Y (1 at 2.70 and 2 at 2.81 Å) and 1 Rb at 3.31 Å", "S3": "3 Cu (1 at 2.36, 1 at 2.51 and 1 at 2.60 Å), 2 Y at 2.71 Å and 2 Rb at 3.47 Å"}, "shortest_distances_of_other_pairs_Å": {"Rb–Cu": 3.63, "Rb–Rb": 3.94, "Y–Y": 3.94}, "lowest_mixture_of_other_formulas": [{"formula": "RbY2CuS4", "space_group": "Cmcm", "share_of_atoms": 0.727, "formation_energy_eV_per_atom": -1.92, "structure_is_by_analogy": true}, {"formula": "Cu3S2", "space_group": "P-42_1m", "share_of_atoms": 0.227, "formation_energy_eV_per_atom": -0.267, "structure_is_by_analogy": true}, {"formula": "Cu", "share_of_atoms": 0.045}], "energy_above_that_mixture_meV_per_atom": 6}, "notes_on_the_results": {"notes": ["Through its 6 S, Y shares edges with 4 Y and 5 Cu, and corners with 1 Y (Y–S–Y 154°) and 4 Cu. Through its 4 S, Cu1 shares edges with 4 Y, and corners with 6 Cu (Cu–S–Cu 120 to 152°). Through its 4 S, Cu2 shares edges with 3 Y and 1 Cu, and corners with 4 Y and 4 Cu (Cu–S–Cu 114 to 152°). That count leaves out Rb.", "The relaxed crystal is itself among the listed phases, one built by analogy with a form of RbHo₂Cu₃S₅.", "No moments survive from a start with parallel spins.", "The band gap is indirect, from Γ to the zone-boundary point k = (0, 1, 0). The least direct gap lies at the zone-boundary point k = (0, 1, 0). Here k is in the reciprocal axes of the conventional cell."]}, "run_times": {"relaxation_and_ground_state": ["The learned potential PET-MAD, first guess at the structure, which DFT may not use (22 atoms): 17 s on 4 vCPUs (AMD EPYC).", "r²SCAN single point (22 atoms, 24 k-points, spin-polarised): 44 s on 4 vCPUs (Intel Xeon).", "r²SCAN single point (22 atoms, 96 k-points): 18 s on 16 vCPUs (Intel Xeon).", "r²SCAN relaxation (22 atoms, 24 k-points, 5 steps): 14 s on 16 vCPUs (Intel Xeon).", "r²SCAN single point with band energies, 2 runs (22 atoms, 24 k-points): 18 s (bands at 21 k-points) and 39 s (bands at 82 k-points) on 16 vCPUs (Intel Xeon).", "r²SCAN single point with band energies (22 atoms, 24 k-points, bands at 10 k-points): 26 s on 4 vCPUs (Intel Xeon).", "Together these used 30 vCPU-minutes."]}}